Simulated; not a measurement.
{"material": "amorphous AlN", "defect": "Hf in place of Al", "method": "These results are calculated by density functional theory, in the hybrid HSE06 unless a key names another functional. The film is modelled by 6 periodic cells, with no surface, which were chosen from 12 for a low energy and a wide gap. First the learned potential PET-MAD-S 1.6 quenched them from the melt at about 100 K/ps, with springs to keep hot anions from pairing. r²SCAN then aged each by keeping whichever of over 100 local disturbances lowered it, and r²SCAN+rVV10 relaxed it to zero stress. Plain r²SCAN then relaxed its atoms once more. Each site is a random Al atom of a cell. The film only relaxes about the defect, and isn't melted or annealed with it, so an impurity that was there during growth may be bonded otherwise. Our plane-wave PAW DFT code relaxed each charge at fixed volume and spin, first in r²SCAN (500 eV) from distorted starts and from the neighbouring charges' structures, and then in HSE06 (450 eV) from the best of those, at the k-point (¼, ¼, ¼), with Γ too for the band edges. Spin–orbit coupling and zero-point motion are left out. Charged cells have Kumagai and Oba's correction, and vertical levels that of Gake et al., both in our own code, with the film's dielectric constants from perturbation theory in r²SCAN, at Γ in one to three of its cells.", "known_error": "In our tests, mostly on vacancies, H and main-group guests in oxides and nitrides, a site's thermodynamic level in HSE06 moved by 0.05 eV in VASP at the same structures (root mean square), by 0.2 in a cell four times as large, and by 0.2 with 60% more starts, which moved a mean of six sites by 0.1. Most hardly moved, and a few by 1 eV or more. Those starts moved HSE06's vertical levels by 0.4 eV, and formation energies in both HSE06 and r²SCAN by 0.2, apart from two sites in Si₃N₄. Where we compared them, HSE06's gaps of such cells lay from about 1.5 eV under measured ones (SiO₂ and AlN) to about 1 over (Nb₂O₅), so whether a level near an edge is in a real film's gap isn't settled.", "check_against_measurements": "We found no measured level of an identified defect in an amorphous nitride. In HSE06, eleven vertical levels in amorphous oxides were 0.9 eV from measured absorption, photoemission and detrapping energies (root mean square), which misses our bar of 0.6, though an absorption also has the attraction that these leave out. The error in a change was 1.2 eV, against 2.1 for predicting none. HSE06's thermodynamic levels in two silicate glasses failed against redox potentials in melts: under 80% of pairs were in order, and changes were worse than predicting none. A melt compensates each charge and these cells don't, and the errors follow the defect's charge, by about 1 eV for each unit.", "definitions": "A level is the Fermi level at which two relaxed charges are equal in energy, whatever barrier lies between them. A vertical level keeps the atoms of its first charge, and has no attraction between electron and hole. Each method's edges are its own highest filled and lowest empty levels of the same cell with nothing added. They can be tail states, and they and the film's own traps can lie on the miscoordinated atoms that a fast quench leaves. U is the level at which a charge gains an electron less that at which it loses one. It is given only at sites where every carrier is on or beside the defect, and the spin on the Hf changes in both steps with no bond between anions made or broken, so its mean needn't be the difference of the mean levels. A carrier counts as spread if under about half of it lies in a sphere of 15 atoms' volume. So small a cell can't hold a shallow, hydrogen-like state. A state with no unpaired electron is spin-restricted. Each method has its own state of each charge, which is the lowest that it found, except that one with a spread carrier has to be 0.7 eV lower to count, and one with a carrier trapped elsewhere 0.5 eV. Charges that weren't tried can be lower, as the film itself can trap further carriers. A bond is any contact within 0.45 Å of the covalent radii's sum that no third atom bridges at over 80°. Formation energies have the Fermi level at the method's own valence edge, and exchange atoms with hcp Hf and fcc Al. They leave out what the glass itself gained, where undoing the defect shows a gain. If the Hf held all the change, its formal valence would be the charge plus 3. An atom's spin or share is that in its Voronoi cell.", "charges_tried": ["+1", "0", "−1"], "site": "3 of 6", "place_angstrom": [0.81, 7.41, 4.49], "bonds_of_the_Al_that_was_there_in_r2scan": "N at 1.83, N at 1.88, N at 1.89, N at 1.92 Å", "the_host_cells_atoms_by_number_of_bonds_in_r2scan": {"Al": {"4": 52, "5": 2}, "N": {"3": 3, "4": 48, "5": 3}}, "structure_before_relaxing_made_from_the_r2scan_host": {"lattice_angstrom": [[10.705, 0.008, -0.05], [0.007, 10.596, -0.036], [-0.052, -0.034, 10.426]], "positions_angstrom": {"Al1": [0.18, 5.6, 6.19], "Al2": [9.74, 8.95, 0.03], "Al3": [8.64, 6.79, 5.51], "Al4": [7.85, 10.58, 8.71], "Al5": [9.98, 5.23, 3.28], "Al6": [3.62, 3.82, 0.92], "Al7": [7.0, 4.4, 2.62], "Al8": [1.84, 9.58, 0.05], "Al9": [10.07, 8.92, 7.12], "Al10": [5.59, 8.86, 8.34], "Al11": [6.46, 2.64, 7.84], "Al12": [5.96, 7.33, 3.9], "Al13": [3.19, 8.7, 2.7], "Al14": [0.47, 6.68, 9.17], "Al15": [4.3, 9.15, 5.43], "Al16": [2.91, 1.41, 4.51], "Al17": [7.41, 5.04, 7.98], "Al18": [2.12, 4.31, 3.84], "Al19": [-0.01, 2.29, 3.28], "Al20": [10.33, 1.39, 9.77], "Al21": [5.8, 7.03, 6.64], "Al22": [6.03, 1.78, 0.34], "Al23": [1.86, 9.56, 5.66], "Al24": [9.73, 3.55, 8.34], "Al25": [4.44, 5.4, 8.62], "Al26": [6.27, 4.8, 10.29], "Al27": [8.94, 8.24, 2.96], "Al28": [2.64, 1.92, 9.81], "Al29": [7.32, 9.58, 5.58], "Al30": [3.19, 8.3, 8.06], "Al31": [1.85, 4.06, 8.41], "Al32": [8.57, 0.94, 3.85], "Al33": [0.53, 4.23, 0.77], "Al34": [9.81, 0.95, 6.47], "Al35": [3.13, 6.24, 6.01], "Al36": [1.28, 0.94, 7.89], "Al37": [5.68, 10.45, 3.06], "Al38": [5.76, 1.91, 4.73], "Al39": [8.4, 3.54, 5.39], "Al40": [3.64, 7.24, 0.07], "Al41": [3.62, 3.23, 6.63], "Al42": [4.62, 9.96, 0.2], "Al43": [8.93, 6.2, 0.75], "Al44": [4.25, 5.97, 2.02], "Al45": [0.58, 10.03, 2.76], "Al46": [4.13, 0.78, 7.37], "Al47": [8.62, 3.26, 1.11], "Al48": [0.91, 7.22, 1.64], "Al49": [5.06, 4.71, 4.13], "Al50": [3.23, 1.11, 2.06], "Al51": [6.83, 8.67, 0.51], "Al52": [8.11, 7.39, 8.66], "Al53": [8.48, 0.32, 1.46], "N54": [9.85, 3.17, 10.23], "N55": [0.58, 10.27, 6.71], "N56": [6.72, 3.4, 0.99], "N57": [0.59, 3.99, 2.74], "N58": [9.0, 1.91, 2.27], "N59": [4.45, 5.41, 0.15], "N60": [7.79, 5.81, 9.69], "N61": [6.46, 10.6, 1.27], "N62": [7.19, 8.9, 9.14], "N63": [4.9, 6.19, 5.27], "N64": [6.61, 1.32, 9.07], "N65": [4.46, 1.24, 3.45], "N66": [10.4, 7.02, 3.04], "N67": [0.54, 9.0, 1.15], "N68": [2.75, 3.11, 5.08], "N69": [5.2, 2.13, 6.54], "N70": [2.11, 7.81, 9.44], "N71": [4.82, 8.82, 3.64], "N72": [5.82, 8.92, 6.45], "N73": [8.43, 8.01, 1.15], "N74": [1.66, 8.97, 3.89], "N75": [5.11, 8.23, 0.43], "N76": [7.69, 7.96, 4.39], "N77": [6.9, 0.4, 4.43], "N78": [9.37, 5.09, 5.05], "N79": [5.91, 5.89, 2.78], "N80": [3.18, 10.01, 1.32], "N81": [4.1, 2.0, 0.57], "N82": [2.02, 3.67, 10.25], "N83": [10.42, 1.91, 7.93], "N84": [4.74, 7.16, 8.19], "N85": [9.12, 0.07, 10.19], "N86": [3.3, 0.11, 5.81], "N87": [2.81, 7.11, 1.82], "N88": [0.28, 5.02, 7.99], "N89": [6.64, 3.56, 4.31], "N90": [1.51, 1.14, 3.07], "N91": [8.14, 3.51, 7.27], "N92": [2.87, 8.1, 6.28], "N93": [10.35, 7.49, 5.97], "N94": [7.57, 6.6, 7.03], "N95": [9.39, 10.05, 2.99], "N96": [3.17, 4.89, 7.42], "N97": [8.66, 4.9, 2.04], "N98": [3.66, 4.38, 2.74], "N99": [1.35, 0.59, 9.76], "N100": [5.85, 4.27, 8.54], "N101": [9.58, 2.03, 4.94], "N102": [4.12, 9.98, 8.68], "N103": [2.76, 2.12, 7.95], "N104": [9.89, 8.01, 8.79], "N105": [0.11, 6.04, 0.43], "N106": [8.57, 10.18, 6.89], "N107": [1.65, 5.79, 4.98], "Hf108": [0.81, 7.41, 4.49]}}, "gap_in_hse06_ev": 3.42, "gap_in_r2scan_ev": 2.65, "levels": [{"charges": "+1/0", "above_valence_edge_in_hse06_ev": 3.06, "below_conduction_edge_in_hse06_ev": 0.36, "above_valence_edge_in_r2scan_ev": 2.35, "notes_on_hse06": ["Here a carrier lies mainly on the film's atoms beyond the defect's first neighbours at charge 0, in a trap that the film has anyway or that the defect made."]}, {"charges": "0/−1", "above_valence_edge_in_hse06_ev": 2.83, "below_conduction_edge_in_hse06_ev": 0.59, "above_valence_edge_in_r2scan_ev": 2.32, "notes_on_hse06": ["Here a carrier lies mainly on the film's atoms beyond the defect's first neighbours at charge 0 and −1, in a trap that the film has anyway or that the defect made."]}, {"charges": "+1/−1", "above_valence_edge_in_hse06_ev": 2.95, "below_conduction_edge_in_hse06_ev": 0.48, "above_valence_edge_in_r2scan_ev": 2.33, "notes_on_hse06": ["Here a carrier lies mainly on the film's atoms beyond the defect's first neighbours at charge −1, in a trap that the film has anyway or that the defect made."]}], "states_in_hse06": [{"charge": "+1", "unpaired_electrons": 0, "lowest_of_the_charges_tried_at_fermi_levels": "below 2.95 eV", "formation_energy_in_r2scan_ev": -0.7, "correction_included_in_hse06_ev": 0.52, "bonds_of_the_added_Hf": "N at 2.02, N at 2.03, N at 2.04, N at 2.07, N at 2.46 Å", "unpaired_electrons_tried_in_either_method": [0], "starts": {"HSE06": 1, "r²SCAN": 7}, "largest_force_ev_per_angstrom": 0.021, "relaxed_positions_of_atoms_that_moved_over_0.15_angstrom": {"Al16": [3.08, 1.51, 4.46], "Al23": [1.92, 9.77, 5.6], "Al41": [3.76, 3.23, 6.7], "Al42": [4.58, 10.07, 0.09], "Al49": [4.89, 4.54, 4.17], "N68": [3.29, 3.29, 4.95], "N74": [1.78, 9.18, 3.82], "N75": [5.11, 8.33, 0.2], "N92": [2.76, 8.11, 6.16], "N107": [1.66, 5.6, 5.08], "Hf108": [0.96, 7.46, 4.62]}}, {"charge": "0", "unpaired_electrons": 1, "carriers": "some trapped elsewhere in the film", "formation_energy_in_r2scan_ev": 1.65, "bonds_of_the_added_Hf": "N at 2.01, N at 2.02, N at 2.04, N at 2.06, N at 2.51 Å", "atoms_with_most_spin": [{"atom": "Al49", "spin": 0.33, "from_the_added_atom_angstrom": 5.0, "bonds": "N at 1.90, N at 1.98, N at 2.04, N at 2.23 Å"}, {"atom": "Al41", "spin": 0.16, "from_the_added_atom_angstrom": 5.3, "bonds": "N at 1.83, N at 1.93, N at 1.96, N at 2.03 Å"}], "other_minima": [{"uncorrected_energy_over_this_in_hse06_ev": 0.56, "unpaired_electrons": 1, "carriers": "on or beside the defect"}], "unpaired_electrons_tried_in_either_method": [1], "starts": {"HSE06": 3, "r²SCAN": 9}, "largest_force_ev_per_angstrom": 0.024, "relaxed_positions_of_atoms_that_moved_over_0.15_angstrom": {"Al1": [0.16, 5.45, 6.23], "Al18": [2.11, 4.15, 3.87], "Al41": [3.58, 3.24, 6.45], "Al49": [5.1, 4.7, 4.31], "N63": [4.96, 6.34, 5.27], "N68": [2.33, 2.88, 5.17], "N74": [1.77, 9.18, 3.85], "N75": [5.12, 8.32, 0.24], "N107": [1.72, 5.62, 5.05], "Hf108": [0.96, 7.44, 4.59]}}, {"charge": "−1", "unpaired_electrons": 0, "carriers": "some trapped elsewhere in the film", "lowest_of_the_charges_tried_at_fermi_levels": "above 2.95 eV", "formation_energy_in_r2scan_ev": 3.97, "correction_included_in_hse06_ev": -0.05, "bonds_of_the_added_Hf": "N at 2.01, N at 2.01, N at 2.03, N at 2.05, N at 2.52 Å", "shortest_new_or_shortened_unbridged_contacts_between_the_films_cations": ["Al41–Al49 at 2.67 Å"], "trapped_pairs": [{"what": "a pair of electrons", "mainly_on": [{"atom": "Al49", "share": 0.28, "from_the_added_atom_angstrom": 5.0, "bonds": "N at 1.89, N at 1.98, N at 2.04, Al at 2.67 Å"}, {"atom": "Al41", "share": 0.15, "from_the_added_atom_angstrom": 5.2, "bonds": "N at 1.85, N at 1.96, N at 1.99, N at 2.26, Al at 2.67 Å"}, {"atom": "N68", "share": 0.1, "from_the_added_atom_angstrom": 4.8, "bonds": "Al at 1.77, Al at 1.84, Al at 1.85 Å"}]}], "other_minima": [{"uncorrected_energy_over_this_in_hse06_ev": 0.93, "unpaired_electrons": 2}, {"uncorrected_energy_over_this_in_hse06_ev": 1.15, "unpaired_electrons": 2}], "unpaired_electrons_tried_in_either_method": [0, 2], "starts": {"HSE06": 4, "r²SCAN": 12}, "largest_force_ev_per_angstrom": 0.036, "relaxed_positions_of_atoms_that_moved_over_0.15_angstrom": {"Al1": [0.18, 5.44, 6.21], "Al6": [3.58, 3.77, 0.72], "Al10": [5.51, 8.86, 8.54], "Al18": [2.1, 4.11, 3.83], "Al21": [5.88, 7.2, 6.73], "Al31": [1.89, 3.91, 8.27], "Al35": [3.27, 6.15, 6.0], "Al41": [3.65, 3.36, 6.25], "Al42": [4.5, 10.17, 0.1], "Al44": [4.07, 5.73, 2.14], "Al49": [5.23, 4.76, 4.61], "N63": [5.03, 6.49, 5.33], "N68": [2.24, 2.86, 5.16], "N72": [5.81, 9.05, 6.56], "N74": [1.77, 9.17, 3.84], "N75": [5.1, 8.44, 0.2], "N79": [5.72, 5.78, 2.91], "N81": [4.13, 1.88, 0.44], "N82": [1.98, 3.57, 10.13], "N89": [6.79, 3.56, 4.37], "N90": [1.48, 1.18, 2.93], "N98": [3.31, 4.14, 2.45], "N107": [1.73, 5.62, 5.01], "Hf108": [0.96, 7.43, 4.58]}}]}